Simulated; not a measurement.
{"material": "β-Ga₂O₃/β-AlIn₀.₅Ga₀.₅O₃ on β-Ga₂O₃(001)", "family": "junctions of β-Ga₂O₃'s alloys", "design": {"substrate": "beta-Ga2O3", "face": "001", "first": "beta-Ga2O3", "second": "beta-AlIn0.5Ga0.5O3"}, "junction": "β-Ga₂O₃/β-AlIn₀.₅Ga₀.₅O₃ on β-Ga₂O₃(001)", "structure": "β-gallia", "substrate": "β-Ga₂O₃", "face": "(001)", "method": {"program": "dft", "version": "0.2.0 for most permittivities and relaxations of superlattices", "settings": "PAW at 520 eV. Each layer is relaxed in r²SCAN as a strained bulk crystal. Its band edges are those of a dielectric-dependent hybrid, which is PBE0 with its share of exact exchange set once to the inverse of the layer's electronic permittivity in r²SCAN. r²SCAN adds the shifts from a finer k-mesh and from spin–orbit coupling. The potentials at the atoms of an r²SCAN superlattice line up the two layers, whose middles are held while the interfaces relax, and the barriers are the mean of its two interfaces'."}, "check_against_measurements": {"summary": "The barrier for electrons was compared with 10 measured junctions of β-(Al,Ga)₂O₃ on β-Ga₂O₃ (Bhuiyan et al., 2020, 2021 and 2023; Wakabayashi et al., 2018), each a valence offset from photoemission plus measured gaps, with up to 52% Al, which was rounded to eighths. Its mean error was 0.07 eV in a value and 0.12 eV in a change between two junctions, but nine of the ten come from one laboratory and are uncertain by 0.15 to 0.2 eV, and four are on (100), which isn't offered here since its calculated value depends by up to 0.2 eV on where the alloy's cell is cut. The barrier for holes, on which the type of alignment rests, failed its check, and the face's effect, alloys with In or more Al, other substrates and the gaps are unchecked.", "properties": {"barrier for electrons": {"bar": "met", "least_change_taken_as_resolved": "0.2 eV"}}, "failed": {"barrier for holes": "an error in a change of 0.133 eV, against a bar of 0.06 and 0.125 for predicting no change"}}, "warnings": "An alloy is one small ordered cell, the interfaces are undoped, and the atoms don't vibrate. Whether a layer could be grown, or would relax its strain, separate or take another structure, is untested.", "definitions": "The barrier for electrons is the second layer's conduction edge less the first's, and that for holes is the first's valence edge less the second's. Of the four methods, the last is the result, and the only one that the check against measurements speaks of. The substrate only sets the lattice in the plane. Strain is positive under tension, against a lattice that in an alloy is interpolated linearly between calculated ones.", "barriers_from_the_first_layer_into_the_second_eV": {"r²SCAN": {"electrons": 0.171, "holes": -0.243}, "HSE06": {"electrons": 0.082, "holes": -0.242}, "dielectric-dependent hybrid": {"electrons": 0.167, "holes": -0.066}, "that hybrid with spin–orbit coupling": {"electrons": 0.167, "holes": -0.065}}, "calculated_alignment": "between straddling and staggered, as one barrier is under 0.1 eV", "layers": [{"material": "β-Ga₂O₃", "is_an_ordered_model_of_an_alloy": false, "strains_along_the_cell_vectors_in_the_plane_percent": [0.0, 0.0], "principal_strains_in_the_plane_percent": [0.0, 0.0], "strain_along_the_growth_percent": -0.01, "mean_bonds_A": {"Ga–O": 1.998, "Ga–O in tetrahedra": 1.844}, "electronic_permittivity_r2scan": 3.77, "share_of_exact_exchange": 0.265, "orbitals_of_the_edges_r2scan": {"valence": {"O 2p": 0.986, "Ga 4p": 0.005, "Ga 3d": 0.007}, "conduction": {"O 2s": 0.318, "O 2p": 0.009, "Ga 4s": 0.66, "Ga 4p": 0.012}}, "gap_eV": {"r²SCAN": 3.023, "HSE06": 4.17, "dielectric-dependent hybrid": 5.04, "that hybrid with spin–orbit coupling": 5.041}, "structure_before_relaxing_A": {"symbols": ["O", "O", "O", "O", "O", "O", "O", "O", "O", "O", "O", "O", "Ga", "Ga", "Ga", "Ga", "Ga", "Ga", "Ga", "Ga"], "cell": [[12.254, 0.0, 0.0], [0.0, 3.039, 0.0], [-1.386625, 0.0, 5.641077]], "positions": [[1.869381, 0.0, 0.620518], [7.996381, 1.5195, 0.620518], [5.721621, 0.0, 1.449757], [11.848621, 1.5195, 1.449757], [9.528103, 0.0, 2.465151], [3.401103, 1.5195, 2.465151], [1.339272, 0.0, 3.175926], [7.466272, 1.5195, 3.175926], [5.145753, 0.0, 4.19132], [-0.981247, 1.5195, 4.19132], [8.997993, 0.0, 5.020559], [2.870993, 1.5195, 5.020559], [7.65224, 0.0, 1.771298], [1.52524, 1.5195, 1.771298], [3.215135, 0.0, 3.869779], [9.342135, 1.5195, 3.869779], [10.866882, 0.0, 1.156421], [4.739882, 1.5195, 1.156421], [0.000493, 0.0, 4.484656], [6.127493, 1.5195, 4.484656]]}, "structure_after_relaxing_A": {"symbols": ["O", "O", "O", "O", "O", "O", "O", "O", "O", "O", "O", "O", "Ga", "Ga", "Ga", "Ga", "Ga", "Ga", "Ga", "Ga"], "cell": [[12.254, 0.0, 0.0], [0.0, 3.039, 0.0], [-1.386338, 0.0, 5.640738]], "positions": [[1.861229, -0.0, 0.615715], [7.988229, 1.5195, 0.615715], [5.726313, -0.0, 1.445238], [11.853313, 1.5195, 1.445238], [9.524832, -0.0, 2.462098], [3.397832, 1.5195, 2.462098], [1.34283, -0.0, 3.178639], [7.46983, 1.5195, 3.178639], [5.141349, -0.0, 4.1955], [-0.985651, 1.5195, 4.1955], [9.006433, -0.0, 5.025023], [2.879433, 1.5195, 5.025023], [7.636168, -0.0, 1.773907], [1.509168, 1.5195, 1.773907], [3.231494, -0.0, 3.866831], [9.358494, 1.5195, 3.866831], [10.86025, -0.0, 1.157464], [4.73325, 1.5195, 1.157464], [0.007411, -0.0, 4.483274], [6.134411, 1.5195, 4.483274]]}}, {"material": "β-AlIn₀.₅Ga₀.₅O₃", "is_an_ordered_model_of_an_alloy": true, "strains_along_the_cell_vectors_in_the_plane_percent": [-1.14, -0.95], "principal_strains_in_the_plane_percent": [-1.14, -0.95], "strain_along_the_growth_percent": 1.13, "mean_bonds_A": {"In–O": 2.129, "Al–O": 1.969, "Al–O in tetrahedra": 1.788, "Ga–O in tetrahedra": 1.828}, "electronic_permittivity_r2scan": 3.44, "share_of_exact_exchange": 0.291, "orbitals_of_the_edges_r2scan": {"valence": {"O 2s": 0.005, "O 2p": 0.97, "Al 3p": 0.017}, "conduction": {"O 2s": 0.266, "O 2p": 0.131, "In 5s": 0.24, "In 5p": 0.022, "Al 3s": 0.103, "Al 3p": 0.01, "Ga 4s": 0.226}}, "gap_eV": {"r²SCAN": 2.951, "HSE06": 4.009, "dielectric-dependent hybrid": 5.141, "that hybrid with spin–orbit coupling": 5.142}, "structure_before_relaxing_A": {"symbols": ["O", "O", "O", "O", "O", "O", "O", "O", "O", "O", "O", "O", "In", "Al", "In", "Al", "Al", "Ga", "Al", "Ga"], "cell": [[12.254, 0.0, 0.0], [0.0, 3.039, 0.0], [-1.312956, 0.0, 5.706573]], "positions": [[1.877485, 0.0, 0.627723], [8.004485, 1.5195, 0.627723], [5.740554, 0.0, 1.466589], [11.867554, 1.5195, 1.466589], [9.560296, 0.0, 2.493773], [3.433296, 1.5195, 2.493773], [1.380748, 0.0, 3.212801], [7.507748, 1.5195, 3.212801], [5.20049, 0.0, 4.239984], [-0.92651, 1.5195, 4.239984], [9.063559, 0.0, 5.07885], [2.936559, 1.5195, 5.07885], [7.675372, 0.0, 1.791864], [1.548372, 1.5195, 1.791864], [3.265672, 0.0, 3.914709], [9.392672, 1.5195, 3.914709], [10.881984, 0.0, 1.169848], [4.754984, 1.5195, 1.169848], [0.05906, 0.0, 4.536726], [6.18606, 1.5195, 4.536726]]}, "structure_after_relaxing_A": {"symbols": ["O", "O", "O", "O", "O", "O", "O", "O", "O", "O", "O", "O", "In", "Al", "In", "Al", "Al", "Ga", "Al", "Ga"], "cell": [[12.254, 0.0, 0.0], [0.0, 3.039, 0.0], [-1.274202, 0.0, 5.734666]], "positions": [[1.663922, -0.0, 0.563453], [8.173168, 1.5195, 0.578152], [5.643856, -0.0, 1.464739], [11.813107, 1.5195, 1.430918], [9.800312, 0.0, 2.618166], [3.24516, 1.5195, 2.285575], [1.179486, -0.0, 3.1165], [7.734638, 1.5195, 3.449091], [5.335942, 0.0, 4.269928], [-0.833309, 1.5195, 4.303749], [9.315875, 0.0, 5.171214], [2.806629, 1.5195, 5.156514], [7.74507, 0.0, 1.920277], [1.377198, 1.5195, 1.688292], [3.234727, -0.0, 3.814389], [9.602599, 1.5195, 4.046374], [10.94249, 0.0, 1.196602], [4.66826, 1.5195, 1.116928], [0.037307, -0.0, 4.538065], [6.311538, 1.5195, 4.617738]]}}], "superlattice": {"thicknesses_A": {"β-AlIn₀.₅Ga₀.₅O₃": 14.3, "β-Ga₂O₃": 14.1}, "atoms_held": [1, 4, 7, 10, 13, 16, 19, 21, 23, 25, 26, 28, 31, 34, 37, 39, 41, 44, 46, 48, 51, 53, 54, 56, 58, 60, 63, 66, 69, 72, 75, 78, 80, 82, 85, 88, 91, 93, 95, 98], "structure_before_relaxing_A": {"symbols": ["O", "O", "O", "O", "O", "O", "O", "O", "O", "O", "O", "O", "O", "O", "O", "O", "O", "O", "O", "O", "O", "O", "O", "O", "O", "O", "O", "O", "O", "O", "In", "In", "In", "Al", "Al", "Al", "In", "In", "Al", "Al", "Al", "Al", "Al", "Ga", "Ga", "Ga", "Al", "Al", "Ga", "Ga", "O", "O", "O", "O", "O", "O", "O", "O", "O", "O", "O", "O", "O", "O", "O", "O", "O", "O", "O", "O", "O", "O", "O", "O", "O", "O", "O", "O", "O", "O", "Ga", "Ga", "Ga", "Ga", "Ga", "Ga", "Ga", "Ga", "Ga", "Ga", "Ga", "Ga", "Ga", "Ga", "Ga", "Ga", "Ga", "Ga", "Ga", "Ga"], "cell": [[12.254, 0.0, 0.0], [0.0, 3.039, 0.0], [5.60265, 0.0, 28.43851]], "positions": [[1.663922, 0.0, 0.563453], [12.64372, 0.0, 6.298119], [11.369518, 0.0, 12.032785], [8.173168, 1.5195, 0.578152], [6.898966, 1.5195, 6.312818], [5.624764, 1.5195, 12.047484], [5.643856, 0.0, 1.464739], [4.369654, 0.0, 7.199405], [3.095452, 0.0, 12.934071], [11.813107, 1.5195, 1.430918], [10.538905, 1.5195, 7.165584], [9.264703, 1.5195, 12.90025], [9.800312, 0.0, 2.618166], [8.52611, 0.0, 8.352832], [7.251908, 0.0, 14.087498], [3.24516, 1.5195, 2.285575], [1.970958, 1.5195, 8.020241], [12.950756, 1.5195, 13.754907], [1.179486, 0.0, 3.1165], [12.159284, 0.0, 8.851166], [7.734638, 1.5195, 3.449091], [6.460436, 1.5195, 9.183757], [5.335942, 0.0, 4.269928], [4.06174, 0.0, 10.004594], [11.420691, 1.5195, 4.303749], [10.146489, 1.5195, 10.038415], [9.315875, 0.0, 5.171214], [8.041673, 0.0, 10.90588], [2.806629, 1.5195, 5.156514], [13.786427, 1.5195, 10.89118], [7.74507, 0.0, 1.920277], [6.470868, 0.0, 7.654943], [5.196666, 0.0, 13.389609], [1.377198, 1.5195, 1.688292], [12.356996, 1.5195, 7.422958], [11.082794, 1.5195, 13.157624], [3.234727, 0.0, 3.814389], [1.960525, 0.0, 9.549055], [9.602599, 1.5195, 4.046374], [8.328397, 1.5195, 9.78104], [10.94249, 0.0, 1.196602], [9.668288, 0.0, 6.931268], [8.394086, 0.0, 12.665934], [4.66826, 1.5195, 1.116928], [3.394058, 1.5195, 6.851594], [14.373856, 1.5195, 12.58626], [12.291307, 0.0, 4.538065], [11.017105, 0.0, 10.272731], [6.311538, 1.5195, 4.617738], [5.037336, 1.5195, 10.352404], [10.236555, 0.0, 17.772749], [8.850217, 0.0, 23.413487], [4.109555, 1.5195, 17.772749], [14.977217, 1.5195, 23.413487], [14.101639, 0.0, 18.602272], [12.715301, 0.0, 24.24301], [7.974639, 1.5195, 18.602272], [6.588301, 1.5195, 24.24301], [5.646158, 0.0, 19.619132], [16.51382, 0.0, 25.25987], [11.773158, 1.5195, 19.619132], [10.38682, 1.5195, 25.25987], [11.104494, 0.0, 14.694935], [9.718156, 0.0, 20.335673], [8.331818, 0.0, 25.976411], [4.977494, 1.5195, 14.694935], [15.845156, 1.5195, 20.335673], [14.458818, 1.5195, 25.976411], [14.903013, 0.0, 15.711796], [13.516675, 0.0, 21.352534], [12.130337, 0.0, 26.993272], [8.776013, 1.5195, 15.711796], [7.389675, 1.5195, 21.352534], [6.003337, 1.5195, 26.993272], [6.514097, 0.0, 16.541319], [5.127759, 0.0, 22.182057], [15.995421, 0.0, 27.822795], [12.641097, 1.5195, 16.541319], [11.254759, 1.5195, 22.182057], [9.868421, 1.5195, 27.822795], [3.757494, 0.0, 18.930941], [14.625156, 0.0, 24.571679], [9.884494, 1.5195, 18.930941], [8.498156, 1.5195, 24.571679], [12.993158, 0.0, 15.383127], [11.60682, 0.0, 21.023865], [10.220482, 0.0, 26.664603], [6.866158, 1.5195, 15.383127], [5.47982, 1.5195, 21.023865], [16.347482, 1.5195, 26.664603], [6.981576, 0.0, 18.314498], [5.595238, 0.0, 23.955236], [13.108576, 1.5195, 18.314498], [11.722238, 1.5195, 23.955236], [9.769075, 0.0, 15.99957], [8.382737, 0.0, 21.640308], [6.996399, 0.0, 27.281046], [3.642075, 1.5195, 15.99957], [14.509737, 1.5195, 21.640308], [13.123399, 1.5195, 27.281046]]}, "structure_after_relaxing_A": {"symbols": ["O", "O", "O", "O", "O", "O", "O", "O", "O", "O", "O", "O", "O", "O", "O", "O", "O", "O", "O", "O", "O", "O", "O", "O", "O", "O", "O", "O", "O", "O", "In", "In", "In", "Al", "Al", "Al", "In", "In", "Al", "Al", "Al", "Al", "Al", "Ga", "Ga", "Ga", "Al", "Al", "Ga", "Ga", "O", "O", "O", "O", "O", "O", "O", "O", "O", "O", "O", "O", "O", "O", "O", "O", "O", "O", "O", "O", "O", "O", "O", "O", "O", "O", "O", "O", "O", "O", "Ga", "Ga", "Ga", "Ga", "Ga", "Ga", "Ga", "Ga", "Ga", "Ga", "Ga", "Ga", "Ga", "Ga", "Ga", "Ga", "Ga", "Ga", "Ga", "Ga"], "cell": [[12.254, 0.0, 0.0], [0.0, 3.039, 0.0], [5.60265, 0.0, 28.43851]], "positions": [[1.721584, -0.0, 0.662668], [12.64372, 0.0, 6.298119], [11.407917, 0.0, 12.04986], [8.094819, 1.5195, 0.501304], [6.898966, 1.5195, 6.312818], [5.624192, 1.5195, 12.024149], [5.604864, -0.0, 1.491109], [4.369654, 0.0, 7.199405], [3.03002, 0.0, 12.841746], [11.830764, 1.5195, 1.424818], [10.538905, 1.5195, 7.165584], [9.300504, 1.5195, 12.946073], [9.784095, -0.0, 2.608637], [8.52611, 0.0, 8.352832], [7.180456, 0.0, 13.992157], [3.260368, 1.5195, 2.297091], [1.970958, 1.5195, 8.020241], [12.96862, 1.5195, 13.898599], [1.18763, -0.0, 3.137389], [12.159284, 0.0, 8.851166], [7.72356, 1.5195, 3.422203], [6.460436, 1.5195, 9.183757], [5.338891, -0.0, 4.297173], [4.06174, 0.0, 10.004594], [11.416241, 1.5195, 4.288143], [10.146489, 1.5195, 10.038415], [9.315875, 0.0, 5.171214], [8.061549, 0.0, 10.907948], [2.806629, 1.5195, 5.156514], [13.727082, 1.5195, 10.886261], [7.72708, 0.0, 1.862845], [6.470868, 0.0, 7.654943], [5.091015, -0.0, 13.326098], [1.388803, 1.5195, 1.764991], [12.356996, 1.5195, 7.422958], [11.147988, 1.5195, 13.187383], [3.267197, 0.0, 3.82065], [1.960525, 0.0, 9.549055], [9.583245, 1.5195, 4.040456], [8.328397, 1.5195, 9.78104], [10.943352, -0.0, 1.223432], [9.668288, 0.0, 6.931268], [8.415967, 0.0, 12.655528], [4.658448, 1.5195, 1.075749], [3.394058, 1.5195, 6.851594], [14.284604, 1.5195, 12.607226], [12.291307, 0.0, 4.538065], [11.0311, 0.0, 10.278987], [6.311538, 1.5195, 4.617738], [5.02976, 1.5195, 10.339781], [10.26409, 0.0, 17.779461], [8.850217, 0.0, 23.413487], [4.073009, 1.5195, 17.769701], [14.977217, 1.5195, 23.413487], [14.101639, 0.0, 18.602272], [12.720307, -0.0, 24.265419], [7.974639, 1.5195, 18.602272], [6.586731, 1.5195, 24.216303], [5.646158, 0.0, 19.619132], [16.520005, -0.0, 25.281595], [11.773158, 1.5195, 19.619132], [10.376226, 1.5195, 25.239966], [11.024186, 0.0, 14.592533], [9.718156, 0.0, 20.335673], [8.311771, -0.0, 25.963226], [4.971832, 1.5195, 14.838638], [15.845156, 1.5195, 20.335673], [14.480009, 1.5195, 25.99045], [14.825042, -0.0, 15.637804], [13.516675, 0.0, 21.352534], [12.086872, -0.0, 27.001769], [8.818937, 1.5195, 15.767335], [7.389675, 1.5195, 21.352534], [6.021786, 1.5195, 26.956872], [6.56098, 0.0, 16.545142], [5.127759, 0.0, 22.182057], [16.091463, 0.0, 27.931108], [12.602232, 1.5195, 16.50871], [11.254759, 1.5195, 22.182057], [9.811388, 1.5195, 27.763746], [3.757494, 0.0, 18.930941], [14.656814, 0.0, 24.578599], [9.884494, 1.5195, 18.930941], [8.475236, 1.5195, 24.561331], [12.882986, -0.0, 15.313394], [11.60682, 0.0, 21.023865], [10.191445, 0.0, 26.610105], [6.946619, 1.5195, 15.404138], [5.47982, 1.5195, 21.023865], [16.358126, 1.5195, 26.742575], [6.990005, 0.0, 18.318539], [5.595238, 0.0, 23.955236], [13.093289, 1.5195, 18.294297], [11.722238, 1.5195, 23.955236], [9.801364, 0.0, 15.999326], [8.382737, 0.0, 21.640308], [6.987781, -0.0, 27.299205], [3.542935, 1.5195, 16.026772], [14.509737, 1.5195, 21.640308], [13.099948, 1.5195, 27.225153]]}}, "run_times": ["r²SCAN relaxation of a strained layer in the DFT code (20 atoms): 25 s on 16 vCPUs (AMD EPYC).", "r²SCAN bands and permittivity of a strained layer in the DFT code (20 atoms): 334 s on 16 vCPUs (AMD EPYC).", "r²SCAN, HSE06, dielectric-dependent hybrid and spin–orbit levels of a strained layer in the DFT code (20 atoms): 135 s on 16 vCPUs (Intel Xeon).", "r²SCAN relaxation of a strained layer in the DFT code (20 atoms): 36 s on 16 vCPUs (AMD EPYC).", "r²SCAN bands and permittivity of a strained layer in the DFT code (20 atoms): 65 s on 16 vCPUs (AMD EPYC).", "r²SCAN, HSE06, dielectric-dependent hybrid and spin–orbit levels of a strained layer in the DFT code (20 atoms): 93 s on 16 vCPUs (Intel Xeon).", "r²SCAN relaxation of the superlattice (100 atoms): 192 s on 16 vCPUs (Intel Xeon)."]}